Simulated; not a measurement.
{"material": "amorphous SiO₂/largely crystalline HfO₂ with an oxide layer of 75% Ge and 25% Pa", "family": "dipole layers between amorphous silica and largely crystalline hafnia", "design": {"dopant": "Pa", "codopant": "Ge", "share": 75}, "added_cations_1e14_per_cm2": {"Ge": 5.44, "Pa": 1.81}, "method": "Learned potentials made this structure. NEP89 quenched the two films, and PET-MAD relaxed them, and then, with every mass set to 25 u, melted the middle of the stack at 5000 K, held it at 3200 K for 4.5 ps, cooled it to 1400 K in 9 ps and then to 100 K, and relaxed it. r²SCAN at 500 eV (PAW, Γ point, dipole correction) then relaxed it for up to 12 steps, towards 0.12 eV/Å. Atoms tagged 0 stayed where the potentials put them, and those tagged 2 moved as one body. The undoped stacks' and crystalline oxides' values were calculated beforehand in the DFT code, with the same PAW files. A threshold shift is the vacuum step of a blank, which is the same stack with a layer of HfO₂, less this stack's.", "check_against_measurements": "This method missed its check: for six elements, differences between mean shifts were 0.32 V off, where 0.25 was allowed and predicting no change gives 0.44. That supports a large change's direction, and not its size. The other quantities are unchecked. No measured shift was compared for Ge. No measured shift was compared for Pa.", "limits": "There is no silicon channel, gate metal or fixed charge, and the layer was put at the interface by hand. The potentials have no explicit long-range electrostatics. PET-MAD's energies favour large dipoles more than r²SCAN's do, so it probably exaggerates differences between layers. The slab's free faces can set its gap. The melt's height is fixed by an assumed volume for each oxide, which the added thickness mostly repeats.", "note": "This is one small glass. Its step scatters from glass to glass by 0.6 to 1.2 V, depending on the layer, so only the mean of many is a prediction. A state's shares are as the DFT code divides it among the atoms, and another division would give other shares.", "zero_of_the_shifts": "The blank only adds HfO₂ to HfO₂, which should shift nothing, yet its vacuum step lies 0.26 ± 0.05 V from that of the stack with no layer, for an unknown cause. So the zero of these shifts is unsure by about that much, and those from the blank were mostly more negative than the measured ones. This layer's mean shift is negative from the blank and positive from the stack with no layer, so the calculation doesn't show which way it moves a threshold.", "threshold_shift_of_all_cells_V": {"mean": -0.126, "standard_error": 0.066, "cells": 125, "mean_from_the_stack_with_no_layer": 0.135}, "r2SCAN": {"vacuum_step_hafnia_less_silica_eV": -2.034, "slab_gap_eV": 3.061, "highest_filled_state_shares": {"O": 0.95, "Si": 0.0, "Hf": 0.04, "Ge": 0.01, "Pa": 0.01}, "lowest_empty_state_shares": {"O": 0.09, "Si": 0.0, "Hf": 0.01, "Ge": 0.0, "Pa": 0.89}, "threshold_shift_V": 0.139, "largest_force_left_eV_per_angstrom": 0.176, "dopants": {"Ge": {"effective_coordination_number": 4.07, "oxygen_bond_angstrom": 1.765, "share_of_its_oxygens_on_Si": 0.45, "share_of_its_oxygens_on_Hf": 0.41}, "Pa": {"effective_coordination_number": 4.43, "oxygen_bond_angstrom": 2.128, "share_of_its_oxygens_on_Si": 0.0, "share_of_its_oxygens_on_Hf": 0.9}}, "Si_O_Si_bridges": 40, "oxygens_on_one_Si": 16, "O_O_bonds": 0}, "structure_from_the_learned_potentials": {"cell_angstrom": [10.5, 10.5, 29.0], "elements": "O O O O Si Si O Si Si Si Si O O Si O O O O Si O O O Si O O O Si Si O Si Si Si Si O O O O Si O O O Si O Si O O O O Si O O O O O O Si Si O Si O O O O O Si O O O O Si O O Hf O O O O O O O O O O O O O O Hf O Hf O Hf O O Hf O O O O O Hf Hf O Hf O O O O O Hf O Hf Hf Hf O Hf O Hf O Hf O O O O O O Hf Hf Hf O Hf O O O Hf Hf Hf O O O O Hf Hf O Ge O Ge Pa O Ge O O O Ge O O O O O O O O O Ge O Pa O Ge O", "tags": "1110011010111111010010010010010001010111011110111000001101001110101001011121111211222112221122121211212122222221122212121212111222121121211211121111111111111111111111111", "positions_angstrom": [[2.976, 6.118, 13.163], [6.341, 3.674, 12.061], [2.14, 3.486, 13.261], [1.158, 9.436, 7.183], [10.282, 9.322, 7.989], [5.792, 6.458, 15.558], [2.318, 0.533, 12.977], [3.871, 9.848, 6.497], [0.966, 3.634, 12.188], [7.702, 5.45, 6.449], [3.808, 0.203, 9.383], [6.675, 6.448, 10.824], [0.523, 6.718, 9.569], [9.031, 4.702, 13.952], [4.061, 7.012, 10.871], [1.29, 4.82, 11.141], [6.388, 6.367, 6.25], [9.756, 10.23, 15.676], [8.786, 3.986, 8.842], [4.925, 8.612, 6.327], [10.334, 4.288, 9.036], [4.45, 1.598, 8.819], [5.206, 7.167, 7.01], [8.232, 10.357, 13.428], [5.641, 7.363, 8.575], [8.546, 9.056, 5.409], [3.091, 7.424, 12.153], [4.771, 2.083, 7.306], [7.656, 3.997, 5.714], [1.013, 5.201, 9.592], [1.164, 9.407, 5.571], [3.706, 4.853, 7.906], [9.131, 0.048, 5.812], [4.783, 5.058, 9.186], [3.899, 6.18, 6.97], [8.121, 3.841, 10.265], [9.299, 10.493, 7.442], [7.376, 2.786, 11.193], [6.507, 1.77, 10.302], [1.596, 7.921, 11.573], [9.624, 7.906, 7.529], [8.884, 0.332, 12.003], [10.47, 0.027, 11.828], [6.669, 9.841, 13.452], [5.145, 9.99, 10.026], [0.422, 7.996, 5.163], [2.506, 0.342, 10.368], [7.896, 10.158, 10.826], [5.29, 6.475, 9.912], [3.931, 3.467, 7.074], [6.352, 2.299, 7.173], [4.395, 0.877, 6.262], [0.125, 0.099, 5.106], [2.744, 9.601, 5.313], [2.388, 4.537, 15.7], [1.485, 0.738, 11.635], [9.46, 7.758, 5.893], [9.342, 7.738, 11.392], [7.792, 2.586, 6.52], [8.871, 6.288, 5.673], [3.236, 1.499, 15.528], [5.865, 0.243, 12.334], [8.387, 5.901, 13.101], [8.246, 1.367, 5.53], [6.349, 0.233, 10.788], [8.867, 2.793, 7.731], [0.981, 2.262, 11.346], [2.251, 5.004, 8.604], [7.91, 5.144, 8.054], [0.267, 7.929, 10.599], [3.472, 9.816, 8.085], [0.089, 9.215, 9.579], [3.603, 10.212, 14.259], [10.082, 3.944, 13.007], [1.635, 9.463, 23.891], [3.432, 7.602, 18.41], [8.812, 7.408, 18.024], [8.479, 2.063, 20.249], [8.992, 4.79, 18.014], [6.878, 5.965, 23.894], [3.349, 9.39, 20.277], [7.637, 3.802, 14.443], [1.95, 7.712, 22.075], [9.693, 9.468, 23.842], [9.689, 5.972, 23.849], [0.239, 2.298, 16.149], [0.824, 2.563, 19.848], [5.73, 0.715, 23.463], [4.48, 4.222, 21.881], [8.322, 5.968, 22.372], [5.663, 1.956, 19.338], [4.833, 7.986, 19.806], [4.48, 0.715, 21.876], [7.205, 4.217, 22.079], [7.275, 6.06, 18.725], [7.204, 0.716, 22.078], [5.489, 5.968, 19.852], [4.436, 5.975, 23.84], [4.396, 6.092, 16.216], [6.188, 7.796, 18.278], [5.734, 4.216, 23.466], [4.064, 0.633, 19.582], [7.204, 7.717, 22.081], [4.808, 3.955, 19.64], [1.953, 0.715, 22.074], [9.732, 0.716, 21.888], [9.692, 2.466, 23.843], [6.878, 9.467, 23.894], [1.95, 4.219, 22.069], [3.068, 9.464, 22.358], [4.437, 9.468, 23.831], [2.195, 9.007, 17.55], [10.257, 6.124, 17.012], [0.487, 0.714, 23.469], [9.731, 4.219, 21.889], [5.729, 7.716, 23.467], [0.177, 8.892, 17.827], [0.488, 4.215, 23.47], [2.942, 5.252, 19.877], [0.485, 7.714, 23.473], [0.715, 9.435, 20.223], [1.634, 5.961, 23.893], [8.544, 9.601, 20.208], [1.634, 2.468, 23.886], [4.605, 3.704, 14.247], [3.42, 2.457, 20.284], [7.823, 3.93, 16.724], [3.07, 5.966, 22.361], [8.32, 9.467, 22.37], [4.437, 2.467, 23.83], [1.045, 4.514, 19.929], [6.878, 2.466, 23.89], [2.381, 0.558, 18.267], [7.675, 9.718, 17.177], [8.322, 2.466, 22.369], [9.901, 7.971, 19.774], [3.069, 2.468, 22.356], [9.604, 0.756, 18.283], [7.916, 1.933, 16.748], [9.732, 7.713, 21.888], [8.372, 6.316, 20.317], [2.978, 5.729, 17.545], [0.056, 0.775, 20.014], [4.479, 7.715, 21.878], [9.501, 1.177, 16.566], [6.05, 8.038, 15.595], [6.104, 4.292, 13.634], [2.255, 2.529, 16.849], [5.83, 9.828, 19.98], [9.267, 8.82, 16.662], [3.854, 3.767, 17.871], [2.662, 9.326, 15.732], [3.688, 8.625, 13.034], [3.094, 4.656, 14.108], [5.678, 10.216, 14.684], [4.776, 10.088, 17.624], [1.585, 6.949, 16.825], [0.427, 6.338, 19.346], [5.889, 5.988, 13.993], [9.549, 7.458, 15.642], [6.974, 5.752, 16.412], [6.832, 8.305, 12.884], [6.562, 4.131, 18.38], [6.028, 9.061, 16.989], [1.256, 4.437, 17.894], [7.354, 0.672, 19.227], [9.561, 4.831, 15.487], [7.798, 7.15, 11.998], [8.522, 1.931, 11.96]]}, "structure_after_r2SCAN": {"cell_angstrom": [10.5, 10.5, 29.0], "elements": "O O O O Si Si O Si Si Si Si O O Si O O O O Si O O O Si O O O Si Si O Si Si Si Si O O O O Si O O O Si O Si O O O O Si O O O O O O Si Si O Si O O O O O Si O O O O Si O O Hf O O O O O O O O O O O O O O Hf O Hf O Hf O O Hf O O O O O Hf Hf O Hf O O O O O Hf O Hf Hf Hf O Hf O Hf O Hf O O O O O O Hf Hf Hf O Hf O O O Hf Hf Hf O O O O Hf Hf O Ge O Ge Pa O Ge O O O Ge O O O O O O O O O Ge O Pa O Ge O", "tags": "1110011010111111010010010010010001010111011110111000001101001110101001011121111211222112221122121211212122222221122212121212111222121121211211121111111111111111111111111", "positions_angstrom": [[3.03, 6.18, 13.109], [6.306, 3.47, 12.034], [2.132, 3.573, 13.357], [1.158, 9.436, 7.183], [10.282, 9.322, 7.989], [6.29, 6.418, 15.44], [2.436, 0.477, 13.091], [3.871, 9.848, 6.497], [1.142, 3.574, 12.093], [7.702, 5.45, 6.449], [3.907, 0.157, 9.382], [6.731, 6.357, 10.738], [0.568, 6.72, 9.574], [9.167, 4.557, 13.613], [4.125, 7.013, 10.834], [1.469, 4.8, 11.103], [6.388, 6.367, 6.25], [10.5, 10.135, 15.454], [8.786, 3.986, 8.842], [4.925, 8.612, 6.327], [10.322, 4.296, 9.113], [4.45, 1.598, 8.819], [5.206, 7.167, 7.01], [8.384, 10.22, 13.381], [5.641, 7.363, 8.575], [8.546, 9.056, 5.409], [3.171, 7.468, 12.093], [4.771, 2.083, 7.306], [7.656, 3.997, 5.714], [1.039, 5.201, 9.599], [1.164, 9.407, 5.571], [3.706, 4.853, 7.906], [9.131, 0.048, 5.812], [4.797, 5.033, 9.168], [3.899, 6.18, 6.97], [8.095, 3.804, 10.252], [9.299, 10.493, 7.442], [7.405, 2.677, 11.134], [6.614, 1.658, 10.184], [1.679, 7.964, 11.538], [9.624, 7.906, 7.529], [9.005, 0.258, 11.958], [10.609, 0.045, 11.828], [6.812, 9.73, 13.359], [5.276, 9.923, 9.931], [0.422, 7.996, 5.163], [2.688, 0.191, 10.462], [8.036, 10.075, 10.766], [5.325, 6.44, 9.876], [3.931, 3.467, 7.074], [6.352, 2.299, 7.173], [4.395, 0.877, 6.262], [0.125, 0.099, 5.106], [2.744, 9.601, 5.313], [2.509, 4.868, 15.7], [1.676, 0.658, 11.698], [9.46, 7.758, 5.893], [9.425, 7.764, 11.369], [7.792, 2.586, 6.52], [8.871, 6.288, 5.673], [3.716, 1.424, 15.55], [6.019, 0.175, 12.268], [8.541, 5.798, 12.849], [8.246, 1.367, 5.53], [6.483, 0.136, 10.712], [8.867, 2.793, 7.731], [1.332, 2.198, 11.302], [2.251, 5.004, 8.604], [7.91, 5.144, 8.054], [0.342, 7.953, 10.576], [3.472, 9.816, 8.085], [0.136, 9.232, 9.566], [3.792, 10.11, 14.326], [10.12, 3.743, 12.634], [2.646, 9.305, 23.712], [4.304, 7.468, 18.389], [9.772, 7.156, 17.727], [9.238, 2.046, 20.11], [9.761, 4.666, 17.557], [7.888, 5.807, 23.714], [4.35, 9.265, 20.11], [7.814, 3.692, 14.24], [2.96, 7.555, 21.895], [10.704, 9.31, 23.662], [10.7, 5.814, 23.669], [0.967, 2.26, 16.029], [1.598, 2.258, 19.869], [6.741, 0.558, 23.283], [5.491, 4.065, 21.702], [9.333, 5.811, 22.192], [6.559, 1.832, 19.182], [5.818, 7.842, 19.646], [5.49, 0.558, 21.697], [8.216, 4.06, 21.899], [8.172, 5.905, 18.477], [8.215, 0.559, 21.898], [6.399, 5.821, 19.647], [5.446, 5.817, 23.66], [4.866, 6.228, 16.122], [7.088, 7.653, 18.076], [6.745, 4.059, 23.286], [5.014, 0.513, 19.437], [8.215, 7.559, 21.901], [5.682, 3.838, 19.415], [2.964, 0.558, 21.895], [10.743, 0.559, 21.708], [10.702, 2.309, 23.663], [7.889, 9.309, 23.714], [2.961, 4.061, 21.889], [4.078, 9.307, 22.178], [5.448, 9.31, 23.652], [2.879, 8.874, 17.83], [11.081, 5.784, 16.451], [1.498, 0.557, 23.29], [10.742, 4.061, 21.71], [6.74, 7.558, 23.287], [0.805, 9.051, 17.776], [1.499, 4.058, 23.29], [3.877, 5.086, 19.744], [1.496, 7.556, 23.293], [1.853, 9.009, 19.894], [2.645, 5.804, 23.713], [9.683, 9.517, 20.021], [2.645, 2.311, 23.706], [4.657, 3.798, 14.253], [4.293, 2.345, 20.084], [8.412, 3.778, 16.424], [4.081, 5.809, 22.181], [9.331, 9.309, 22.191], [5.448, 2.31, 23.651], [1.94, 4.205, 19.999], [7.889, 2.309, 23.71], [3.069, 0.474, 18.37], [8.518, 9.576, 17.024], [9.333, 2.309, 22.189], [10.822, 7.649, 19.526], [4.08, 2.31, 22.176], [10.417, 0.889, 18.122], [8.635, 1.798, 16.454], [10.743, 7.556, 21.708], [9.219, 6.198, 20.089], [3.668, 5.682, 17.609], [1.077, 0.375, 19.711], [5.49, 7.557, 21.699], [10.236, 1.078, 16.357], [6.86, 7.934, 15.449], [6.201, 4.217, 13.568], [2.876, 2.457, 16.945], [6.859, 9.686, 19.824], [10.126, 8.686, 16.472], [4.622, 3.72, 17.629], [3.132, 9.217, 15.929], [3.817, 8.62, 12.996], [3.17, 4.761, 14.065], [5.86, 10.033, 14.629], [5.643, 9.994, 17.576], [2.058, 6.889, 17.396], [1.309, 6.012, 19.879], [6.169, 5.929, 13.879], [10.55, 7.378, 15.38], [7.413, 5.553, 16.226], [6.902, 8.226, 12.726], [7.412, 3.971, 18.206], [6.855, 8.965, 16.85], [2.03, 4.21, 17.958], [8.306, 0.586, 19.13], [9.904, 4.702, 15.043], [7.88, 7.092, 11.853], [8.549, 1.833, 11.913]]}, "run_times": ["melt and quench of 2 cells with the learned potential PET-MAD, 64 runs (169 atoms): 3,075 to 6,263 s each on 4 vCPUs (AMD EPYC, Intel Xeon).", "r²SCAN relaxation, 128 runs (169 atoms): 196 to 2,552 s each on 16 vCPUs (AMD EPYC, Intel Xeon).", "HSE06 single point, 4 runs (169 atoms): 433 to 587 s each on 16 vCPUs (AMD EPYC)."]}